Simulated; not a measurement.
{"formula": "ZnS", "space_group": "P6_3mc", "property": "orbital make-up of the electronic states", "method": {"name": "r²SCAN, with Löwdin's projections of the states", "program": "our DFT code", "known_error": "In our tests on 61 crystals, our DFT code and VASP agreed within 0.05 eV on a centre and 1 point on a share nine times in ten, but another choice of orbitals often changes a share by 10 to 60% of itself, and typically moves a centre by 0.1 eV, or by 0.3 for an early metal's d and 0.7 for a metal's p."}, "notes": ["Our DFT code projects the states on free atoms' orbitals, made orthogonal by Löwdin's method, and our own script averages over energy, so counts and shares are approximate.", "A shell's centre is the mean energy of the middle 80% of its filled states, over all its element's atoms, and its marks are the means around their 10% and 90% points. Its count includes its share of the bonds, so a formally empty shell has one too.", "In our tests against measurement (in arXiv:1505.05245 and arXiv:2007.11150), r²SCAN put the d states of Zn and Cd 1.6 to 3.2 eV too high.", "Energies are from the valence-band top, and states are counted down to −17 eV. A shell may have gaps between its marks, so its centre is a mean and needn't be a level. Weight in a distant band can pull a mark far out, and the centre too.", "The shares of the highest filled and the lowest empty state are means over any states that are degenerate with them. Those within 0.3 eV can differ, since a flatter band nearby can outweigh that state.", "The remaining notes are on the crystal's structure and ground state.", "The gap in r²SCAN is typically 20 to 30% too narrow, by our tests."], "caution": "Some of these results are doubtful; see the notes after them.", "values": {"filled_shells": {"Zn 3d": {"electrons_per_atom": 10.0, "centre_eV": -6.13, "lower_mark_eV": -6.5, "upper_mark_eV": -5.2}, "S 3p": {"electrons_per_atom": 5.2, "centre_eV": -2.62, "lower_mark_eV": -5.8, "upper_mark_eV": -0.8}}, "shares_within_0.3_eV_of_the_valence_band_top_percent": {"S 3p": 88, "Zn 3d": 10, "the rest": 2}, "shares_within_0.3_eV_of_the_conduction_band_bottom_percent": {"S 3p": 5, "the rest": 95}, "shares_of_the_highest_filled_state_percent": {"S 3p": 89, "Zn 3d": 10, "the rest": 1}, "shares_of_the_lowest_empty_state_percent": {"the rest": 100}}, "structure": {"cell": {"a": 3.811, "c": 49.799}, "sites": [["Zn", "2a", 0, 0, 0], ["Zn", "2a", 0, 0, 0.1252], ["Zn", "2a", 0, 0, 0.3126], ["Zn", "2b", "1/3", "2/3", 0.0626], ["Zn", "2b", "1/3", "2/3", 0.2501], ["Zn", "2b", "1/3", "2/3", 0.4375], ["Zn", "2b", "1/3", "2/3", 0.6876], ["Zn", "2b", "1/3", "2/3", 0.875], ["S", "2a", 0, 0, 0.0469], ["S", "2a", 0, 0, 0.172], ["S", "2a", 0, 0, 0.3594], ["S", "2b", "1/3", "2/3", 0.1095], ["S", "2b", "1/3", "2/3", 0.297], ["S", "2b", "1/3", "2/3", 0.4844], ["S", "2b", "1/3", "2/3", 0.7345], ["S", "2b", "1/3", "2/3", 0.9219]], "relaxed_in": "r²SCAN", "starting_structure": "a measured one from the Crystallography Open Database"}, "ground_state": {"method": "r²SCAN", "program": "our DFT code", "energy_above_hull_meV_per_atom": 0, "magnetic_order": "none"}, "notes_on_the_results": {"notes": ["The rest of the states lies in shells that aren't named, such as most elements' outer s, or in no orbital, as between the atoms. At the conduction-band bottom it is so large that the named shells are a poor description. Most metals' empty p shells aren't projected on, so their neighbours' counts and shares take in part of that weight."]}, "run_times": {"this_property": ["Our DFT code, r²SCAN single point with density of states (32 atoms, 192 k-points, 867-point k-mesh for the density of states): 2.0 min on 16 vCPUs (AMD EPYC)."]}}